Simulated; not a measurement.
{"material": "amorphous As₅₀Te₅₀", "family": "infrared chalcogenide glasses", "design": {"base": "Te", "second": "As", "second_percent": 50, "third": null, "third_percent": 0, "fourth": null, "fourth_percent": 0}, "nominal_atomic_percent": {"As": 50.0, "Te": 50.0}, "method": "One cell of this glass, which learned potentials quenched from the melt and DFT then relaxed. One cell's values scatter about the glass's. The melts were cooled under a load, which was chosen to bring six trial glasses near their measured densities. So fast a quench leaves more disorder than a real glass has, and the composition may really crystallise or unmix. VASP then calculated the cells in r²SCAN+rVV10 at one k-point, without spin. A cell counts as relaxed if no force is over 0.15 eV/Å. A learned potential proposes how the ions follow a strain or a field, and directions in which it slides are pinned. That can leave one cell's modulus a fifth too high. The moduli are Voigt's averages, an upper bound. Neighbours are counted within 0.4 Å of the sum of their covalent radii but not across four-membered rings, and their means are over the atoms. The mean bond length averages each kind of bond's median. The formation energy is from the elements' crystals and molecules, whose runs had their own cutoff and k-meshes, with no correction. The electrons' responses are plain r²SCAN's. The spectrum is of independent electrons on a finer mesh, with the empty bands raised by HSE06's shift. Tauc's line is fitted where α is 100,000 to 400,000 per cm. The index is at 1550 nm, from that spectrum alone. The index leaves out the defects' absorption, below the Tauc gap or under 0.25 eV in r²SCAN. A nearly gapless cell's index can be a fifth from the others'.", "check_against_measurements": {"summary": "Against measurements on chalcogenide films and glasses, this method's mean error, and its root-mean-square error in a change, were: density 3% low and 4% (32 cases, and 1 with no value); Young's modulus 14% low and 20% (32 cases); index 7% high and 11% (18 cases); dielectric constant κ 4% high and 24% (8 cases, and 2 with no value); Tauc gap 22% low and 29% (27 cases). Over amorphous materials of all sorts, they were 1% high and 2% for 50 bond lengths, and 1% high and 13% for 53 coordination numbers. Between like materials the Tauc gap did no better than predicting no change. There were too few cases to judge dielectric constant κ. No formation energy or thermal conductivity was compared.", "properties": {"density": {"bar": "met", "least_change_taken_as_resolved": "10%"}, "Young's modulus": {"bar": "missed, with an error in a change of 20%, against a bar of 13% and 44% for predicting no change", "least_change_taken_as_resolved": "22%"}, "refractive index": {"bar": "missed, with an error in a change of 11%, against a bar of 3.5% and 22% for predicting no change", "least_change_taken_as_resolved": "13%"}, "mean bond length": {"bar": "missed, with an error in a change of 2.7% among films, against a bar of 2% and 22% for predicting no change", "least_change_taken_as_resolved": "4%"}, "mean coordination number": {"bar": "missed, with an error in a change of 13% (15% among films), against a bar of 10% and 69% for predicting no change", "least_change_taken_as_resolved": "17%"}}, "failed": {"Tauc gap, between like materials": "an error in a change of 29%, against a bar of 9% and 24% for predicting no change"}}, "atoms_in_the_cell": {"As": 50, "Te": 50}, "density_g_per_cm3": 5.446, "youngs_modulus_gpa": 21.61, "mean_coordination": 2.58, "mean_bond_length_angstrom": 2.641, "formation_energy_ev_per_atom": 0.121, "refractive_index": 4.765, "tauc_gap_ev": 0.567, "bulk_modulus_gpa": 18.396, "shear_modulus_gpa": 8.284, "hse06_gap_between_levels_at_gamma_ev": 0.403, "failures": ["It gave no response to a field. Its gap in r²SCAN is under 0.25 eV, which is too narrow for a finite field."], "structure_from_the_learned_potential": {"cubic_cell_side_angstrom": 14.435, "positions_angstrom": {"As": [[0.164, 12.101, 11.56], [12.658, 4.108, 4.858], [13.656, 0.53, 4.363], [5.101, 6.274, 2.779], [0.353, 3.716, 3.683], [1.099, 13.855, 13.122], [12.213, 6.343, 3.357], [7.191, 7.619, 2.877], [9.536, 0.532, 11.183], [4.087, 8.629, 4.619], [5.704, 1.513, 4.845], [8.303, 2.603, 13.593], [11.636, 14.19, 14.099], [11.032, 10.09, 0.213], [2.618, 7.104, 7.368], [5.848, 7.699, 11.542], [6.896, 10.571, 9.736], [13.795, 5.349, 6.711], [10.711, 11.036, 6.255], [8.018, 6.858, 5.139], [2.069, 10.595, 12.12], [13.297, 1.518, 7.477], [3.064, 8.845, 1.452], [0.283, 12.379, 6.63], [13.342, 7.401, 5.37], [7.556, 10.236, 13.478], [1.009, 7.272, 4.027], [3.049, 12.312, 13.578], [7.145, 8.11, 9.448], [4.929, 7.927, 6.843], [14.226, 6.454, 11.001], [3.434, 2.222, 3.993], [6.538, 1.826, 12.031], [11.822, 1.81, 5.453], [5.674, 10.15, 11.893], [2.438, 0.492, 11.332], [12.81, 4.703, 12.11], [5.388, 0.377, 13.632], [7.168, 4.559, 0.185], [3.268, 0.535, 2.18], [6.092, 9.722, 3.679], [8.142, 13.284, 12.319], [10.679, 13.381, 5.523], [11.573, 13.672, 11.692], [13.557, 11.281, 4.734], [12.243, 13.103, 3.625], [3.649, 5.623, 9.041], [5.022, 13.671, 5.562], [14.408, 5.766, 2.311], [4.371, 13.459, 11.84]], "Te": [[11.86, 5.803, 8.578], [5.072, 4.004, 12.028], [8.161, 10.533, 6.407], [2.124, 2.412, 7.653], [4.639, 10.855, 8.421], [9.223, 4.433, 11.93], [9.54, 11.104, 11.889], [12.421, 8.987, 2.341], [9.355, 11.433, 2.003], [12.724, 13.403, 7.979], [4.906, 2.359, 7.865], [0.46, 10.043, 7.921], [9.274, 13.841, 8.822], [2.521, 0.086, 5.265], [1.315, 11.304, 3.253], [5.01, 13.804, 8.228], [10.885, 8.299, 7.905], [9.554, 3.713, 7.58], [3.344, 7.813, 10.476], [2.955, 10.82, 5.515], [12.938, 11.918, 0.174], [5.848, 3.803, 2.333], [13.338, 1.181, 11.425], [12.712, 8.341, 12.272], [5.949, 5.593, 6.098], [11.754, 2.532, 9.357], [10.117, 9.478, 4.188], [8.407, 7.758, 13.4], [9.468, 7.885, 10.736], [4.534, 6.997, 0.298], [2.297, 5.409, 5.366], [1.697, 4.091, 9.899], [9.665, 1.249, 3.005], [9.337, 5.301, 1.667], [9.025, 4.493, 4.401], [11.395, 3.373, 1.366], [14.04, 1.757, 2.035], [4.815, 10.821, 1.596], [5.871, 0.187, 2.468], [12.067, 6.292, 14.065], [8.366, 13.444, 4.262], [1.79, 12.99, 9.673], [8.013, 1.37, 7.366], [7.079, 4.526, 10.14], [9.064, 13.881, 0.33], [0.359, 3.494, 13.334], [1.066, 9.3, 14.205], [3.362, 1.946, 14.298], [12.57, 10.068, 9.393], [1.748, 5.914, 12.761]]}}, "structure_relaxed_by_dft": {"cubic_cell_side_angstrom": 14.561, "positions_angstrom": {"As": [[0.26, 12.161, 11.519], [12.706, 4.084, 4.932], [13.773, 0.481, 4.421], [5.092, 6.088, 3.028], [0.332, 3.781, 3.759], [1.209, 14.009, 12.986], [12.261, 6.404, 3.361], [7.163, 7.518, 3.003], [9.806, 0.759, 11.345], [3.931, 8.597, 4.556], [5.88, 1.25, 4.685], [8.401, 2.766, 13.678], [11.89, 14.417, 14.274], [10.947, 10.428, 14.259], [2.493, 7.051, 7.476], [5.824, 7.76, 11.878], [6.841, 10.728, 10.11], [13.774, 5.372, 6.823], [11.041, 10.987, 6.042], [8.045, 6.999, 5.307], [2.123, 10.676, 12.244], [13.667, 1.346, 7.538], [2.959, 8.842, 1.576], [0.153, 12.451, 6.559], [13.339, 7.411, 5.471], [7.413, 10.61, 13.673], [0.906, 7.269, 4.167], [3.112, 12.439, 13.674], [7.118, 8.241, 9.779], [4.721, 7.996, 6.848], [14.351, 6.588, 10.98], [3.604, 2.102, 3.972], [6.662, 1.933, 12.046], [11.984, 1.785, 5.559], [5.475, 10.224, 12.15], [2.646, 0.335, 11.158], [12.974, 4.885, 12.253], [5.555, 0.351, 13.623], [7.223, 4.652, 0.213], [3.338, 0.465, 2.111], [6.059, 9.649, 3.782], [8.368, 13.711, 12.575], [10.66, 13.347, 5.362], [11.748, 13.898, 11.871], [13.574, 11.388, 4.568], [12.321, 13.271, 3.472], [3.676, 5.633, 9.127], [4.967, 13.658, 5.564], [14.506, 5.807, 2.349], [4.519, 13.453, 11.899]], "Te": [[11.926, 5.887, 8.683], [5.151, 4.043, 12.058], [8.69, 10.731, 7.137], [2.071, 2.629, 7.573], [5.187, 10.964, 8.126], [9.22, 4.738, 12.127], [9.557, 11.391, 12.032], [12.36, 8.915, 2.327], [9.459, 11.605, 1.892], [12.79, 13.474, 8.036], [4.817, 2.382, 7.9], [0.335, 10.072, 7.726], [9.342, 14.062, 9.072], [2.525, 0.083, 5.34], [1.254, 11.313, 3.129], [5.193, 13.886, 8.188], [10.722, 8.525, 8.206], [9.585, 3.779, 7.559], [3.422, 7.884, 10.524], [2.822, 10.839, 5.415], [13.01, 12.043, 0.021], [5.96, 3.721, 2.36], [13.654, 1.221, 11.656], [12.882, 8.591, 12.183], [6.009, 5.728, 6.371], [12.467, 2.579, 9.513], [10.181, 9.45, 4.037], [8.295, 8.177, 13.807], [9.461, 8.112, 11.018], [4.15, 6.685, 0.619], [2.281, 5.385, 5.433], [1.685, 4.12, 10.007], [10.091, 1.561, 3.181], [9.384, 5.411, 1.633], [9.153, 4.613, 4.746], [11.387, 3.379, 1.555], [14.22, 1.751, 2.154], [4.949, 10.627, 1.538], [5.936, 14.456, 2.386], [12.184, 6.626, 14.097], [8.293, 13.033, 4.241], [2.018, 12.825, 9.623], [7.996, 1.4, 7.562], [7.153, 4.691, 10.208], [9.301, 14.159, 0.468], [0.37, 3.781, 13.637], [1.049, 9.381, 14.364], [3.435, 1.75, 14.288], [12.76, 10.224, 9.492], [1.834, 6.044, 12.662]]}}, "run_times": ["melt and quench on a learned NEP in LAMMPS, and an anneal on PET-MAD-S 1.6, 6 runs (100 atoms): 761 to 1,036 s each on 4 vCPUs (AMD EPYC, Intel Xeon).", "r²SCAN+rVV10 relaxation in VASP, 6 runs (100 atoms): 620 to 1,695 s each on 16 vCPUs (AMD EPYC, Intel Xeon).", "r²SCAN response to a field in VASP, with no result, 3 runs: 53 to 71 s each on 16 vCPUs (Intel Xeon).", "r²SCAN+rVV10 elastic constants in VASP, 6 runs (100 atoms): 675 to 1,159 s each on 16 vCPUs (AMD EPYC, Intel Xeon).", "HSE06 levels in VASP, 4 runs (100 atoms): 166 to 1,042 s each on 16 vCPUs (AMD EPYC, Intel Xeon).", "r²SCAN optical spectrum in VASP, 4 runs (100 atoms): 416 to 892 s each on 16 vCPUs (AMD EPYC, Intel Xeon).", "r²SCAN response to a field in VASP (100 atoms): 1,526 s on 16 vCPUs (Intel Xeon).", "r²SCAN+rVV10 force constants in VASP (100 atoms): 471 s on 16 vCPUs (AMD EPYC)."]}